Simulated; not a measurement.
{"formula": "In2HfF6", "space_group": "P-3m1", "property": "surface energy and band edges", "of": {"face": "(1 0 -1 0)", "termination": "InF, with 2 F at 0.83 Å beneath it as cut"}, "method": {"name": "r²SCAN+rVV10 on a slab", "program": "dft"}, "notes": ["The cut breaks 5.5 In–F (2.29 Å) bonds per nm², for the two new faces together.", "The slab is bare and stoichiometric. A learned potential (PET-OMat) chose its cut and starting positions, from which r²SCAN+rVV10 relaxed it.", "The values leave out spin–orbit coupling."], "caution": "Some of these results are doubtful; see the notes after them.", "structure": {"cell": {"a": 5.722, "c": 6.369}, "sites": [["In", "2d", "1/3", "2/3", 0.4284], ["Hf", "1a", 0, 0, 0], ["F", "6i", 0.1637, 0.8363, 0.1833]], "relaxed_in": "r²SCAN+rVV10", "starting_structure": "a calculated one, made by putting other elements into a structure from the Materials Project or the Crystallography Open Database and relaxing it with the learned potential PET-OMat", "slab": {"atoms": 27, "thickness_A": 14.9, "surface_cell": {"a": 5.72, "b": 6.37, "gamma": 90.0}}}, "values": {"surface_energy_J_per_m2": null, "ionisation_energy_eV": null, "electron_affinity_eV": null}, "ground_state": {"method": "r²SCAN+rVV10", "program": "dft", "energy_above_hull_meV_per_atom": 66, "magnetic_order": "none"}, "notes_on_the_results": {"notes": ["More than 3.5 Å below the face, neighbouring atoms move 0.6 Å against each other as the slab relaxes, so it may no longer be a piece of this crystal. So its figures are unreliable, and none is given as a value.", "The remaining notes are on the crystal's structure and ground state.", "At its size, the gap in r²SCAN+rVV10 is typically 20 to 40% too narrow, by our tests, and can be under half the real one."], "on_the_method": {"known_error": "None applies, since it gives no value."}}, "run_times": {"this_property": ["The learned potential PET-OMat, first guess at the structure, which DFT may not use (9 atoms): 8 s on 4 vCPUs (AMD EPYC).", "The learned potential PET-OMat, screening and relaxations of candidate slabs, 3 runs (at most 128 atoms): from 36 s (1 face) to 8.6 min (13 faces) on 16 vCPUs (AMD EPYC), summing to 11 min.", "r²SCAN+rVV10 relaxation in a fixed cell (18 atoms, 9 k-points, cell with vacuum, 3 steps): 22 s on 4 vCPUs (Intel Xeon).", "r²SCAN+rVV10 relaxation in a fixed cell, 4 runs (cell with vacuum): from 6 s (27 atoms, 9 k-points, 2 steps) to 1.7 min (81 atoms, 3 k-points, 8 steps) on 16 vCPUs, summing to 3.8 min.", "r²SCAN+rVV10 single point, 6 runs: from 8 s (9 atoms, 4×4×4 k-mesh) to 31 s (27 atoms, 16 k-points, cell with vacuum) on 4 vCPUs (Intel Xeon), summing to 1.8 min.", "r²SCAN+rVV10 single point, 3 runs (cell with vacuum): from 7 s (27 atoms, 16 k-points) to 2.2 min (81 atoms, 8 k-points) on 16 vCPUs, summing to 2.8 min.", "r²SCAN+rVV10 single point with band energies, 2 runs (cell with vacuum): 20 s (27 atoms, 16 k-points, bands at 12 k-points) and 4.4 min (81 atoms, 8 k-points, bands at 22 k-points) on 16 vCPUs (Intel Xeon).", "r²SCAN+rVV10 single point with band energies, 2 runs (9 atoms, bands at 1 k-point): 8 s (4×4×4 k-mesh) and 11 s (5×5×5 k-mesh) on 4 vCPUs (Intel Xeon).", "HSE06 single point with band energies (9 atoms, 5×5×5 k-mesh, bands at 1 k-point): 17 s on 16 vCPUs (AMD EPYC).", "HSE06 single point (18 atoms, 9 k-points, cell with vacuum): 30 s on 16 vCPUs (Intel Xeon).", "Together these used 6.3 vCPU-hours.", "These runs were for 3 cuts of its faces together."]}}